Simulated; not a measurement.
{"formula": "Ca3InO", "space_group": "P6_3/mmc", "property": "optical response and colour of a metal", "method": {"name": "r²SCAN", "program": "dft", "known_error": "In our tests on 21 metals, its reflectance near 633 nm missed the measured one by 4 percentage points in the median, but by 19 to 28 in copper, TiN and AuAl₂, and in an earlier test by 38 in VN."}, "notes": ["The spectrum is that of independent particles, without local fields or spin–orbit coupling. The free electrons' damping isn't calculated, but taken as 0.1 eV. The transitions between bands are smeared by 0.1 eV, and their lifetimes, which would smooth peaks and dips, are left out.", "A reflectance is a flat surface's at normal incidence, and the colour is that of its mirror reflection in daylight. They and ε are means over polarisations. The film is free-standing and has that mean ε, and the sunlight is AM1.5G. The sphere is far smaller than the wavelength, and a value for a range is a mean over photon energy.", "These are the figures of the magnetic order that is given, and can change much with that order. The plasma energy and colour can be far off if the moments are false.", "The lowest plasmon is taken as the first energy at which ε₁ rises through zero with an ε₂ under 2, or under 5 if that zero is sharp. The strongest peak of energy loss can lie far higher.", "The remaining notes are on the crystal's structure and ground state.", "r²SCAN can give a metal moments that are too large, or that the real one lacks, and can choose the wrong order."], "structure": {"cell": {"a": 6.906, "c": 5.792}, "sites": [["Ca", "6h", 0.8422, 0.6844, 0.25], ["In", "2c", "1/3", "2/3", 0.25], ["O", "2a", 0, 0, 0]], "relaxed_in": "r²SCAN", "starting_structure": "a calculated one from the Alexandria database"}, "values": {"unscreened_plasma_energy_of_free_electrons_eV": 2.46, "least_unscreened_plasma_energy_over_polarisations_eV": 1.99, "polarisation_of_plasmon_and_onset": "along c", "lowest_plasmon_eV": 1.05, "interband_onset_eV": null, "width_of_clear_window_above_plasmon_eV": 0.0, "reflectance_percent": {"450 nm": 44, "550 nm": 53, "633 nm": 48, "650 nm": 47}, "permittivity_at_633_nm": {"ε1": 5.1, "ε2": 20}, "interband_ε2": {"0.5 eV": 20, "0.75 eV": 20, "1 eV": 8.6, "1.25 eV": 5.3, "1.5 eV": 6.7, "2 eV": 20, "3 eV": 5.5, "5 eV": 5.0}, "colour_CIELAB": {"L*": 77, "a*": -5, "b*": 7, "C*": 8}, "sunlight_absorbed_by_an_opaque_piece_percent": 56, "daylight_through_a_10_nm_film_percent": 31, "width_of_hyperbolic_range_eV": 0.0, "absorption_of_a_small_sphere_in_water_um2_per_um3": {"400 to 700 nm": 27, "700 to 1350 nm": 8.3}, "mean_interband_ε2_from_800_to_2500_nm": 12}, "ground_state": {"method": "r²SCAN", "program": "dft", "energy_above_hull_meV_per_atom": 22, "magnetic_order": "ferromagnetic"}, "notes_on_the_results": {"notes": ["The free electrons' plasma energy is 2.46 eV (2.0 across c and 3.2 along c). The plasmon is given for light polarised along c, where the crystal conducts best. With the transitions between bands, the lowest plasmon lies at 1.05 eV, where that polarisation's ε₁ rises through zero and ε₂, with the free electrons' part, is 2.2. With such a loss a zero counts only if its width is under a fifth of its energy, and this one's width is 0.12 eV, which depends on the assumed damping. By axis, the lowest plasmons are: 7.49 eV (a zero at 0.36 eV is too damped) across c and 1.05 eV along c.", "Up to 8 eV, the mean ε₂ of the transitions between bands has local peaks of 20 at 2.0 eV and 5.6 at 4.0 eV. For light polarised along c, the ε₂ of the transitions between bands is already over 1 at 0.3 eV, the lowest energy that is looked at, so no onset is given. It is over 1 at the plasmon, so no clear window, in which it would stay under 1, opens there.", "At 633 nm, by axis, ε is 6.0 + 14i across c and 3.5 + 32i along c. Depending on the polarisation, it reflects 43% across c and 59% along c, a contrast of 17 points by the unrounded values.", "Between 0.5 and 5 eV, a small sphere of it in water absorbs with its most prominent peak at 0.97 eV, where its cross-section for each volume is 18 μm² per μm³ and ε is −3.2 + 2.7i for the polarisation that absorbs most. By 5 eV that cross-section has risen further, to 70. The sphere's plasmon needs ε₁ near −3.5 and a small ε₂.", "From 4.77 eV to 5.21 eV, ε₁ is negative for one polarisation and positive for another, and that is the widest of several such stretches. But to count as hyperbolic it has to be larger in size than ε₂ in both, and no such range is 0.05 eV wide. Within that stretch it comes nearest at 5.07 eV, where ε is −0.53 + 4.6i across c and 0.60 + 5.3i along c.", "The remaining notes are on the crystal's structure and ground state.", "The crystal lies 22 meV per atom above another structure of this formula, one from Alexandria in space group Pm-3m."]}, "run_times": {"this_property": ["r²SCAN single point with independent-particle optics (10 atoms, 576 k-points, 97 empty bands, spin-polarised): 24 min on 16 vCPUs (AMD EPYC)."]}}